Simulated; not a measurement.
{"formula": "HfP2Se6", "space_group": "R3", "property": "electric field gradients and quadrupole couplings", "method": {"name": "r²SCAN+rVV10", "program": "dft", "known_error": "In our tests on 74 crystals, 83 quadrupole couplings of various elements lay typically 10% from the measured ones, and within 25% four times in five, though small ones can be far off."}, "notes": ["The gradients are for atoms at rest. Vzz is the tensor's principal value of largest size. A coupling is the size of eQVzz/h, for the isotope's tabulated quadrupole moment Q (Stone, IAEA, INDC(NDS)-0833, 2021). A site's number counts its element's sites in the structure's order.", "Spin–orbit coupling is left out, which can move the gradients at and beside Hf. In our tests it moved some heavy elements' by next to nothing, and Bi's in Bi₂Se₃ by over half.", "The remaining notes are on the crystal's structure and ground state.", "The gap in r²SCAN+rVV10 is typically 20 to 30% too narrow, by our tests."], "values": {"sites": {"Hf": {"Vzz_1e21_V_per_m2": -10.6, "asymmetry": 0.0, "Vzz_axis": "along c", "isotope": "177Hf", "quadrupole_coupling_size_MHz": 865, "highest_NQR_line_MHz": 185}, "P1": {"Vzz_1e21_V_per_m2": 0.2, "asymmetry": 0.0}, "P2": {"Vzz_1e21_V_per_m2": 0.199, "asymmetry": 0.0}, "Se1": {"Vzz_1e21_V_per_m2": 44.6, "asymmetry": 0.19}, "Se2": {"Vzz_1e21_V_per_m2": 44.7, "asymmetry": 0.19}}}, "structure": {"cell": {"a": 6.446, "c": 20.14}, "sites": [["Hf", "3a", 0, 0, 0], ["P", "3a", 0, 0, 0.2774], ["P", "3a", 0, 0, 0.3871], ["Se", "9b", 0.0059, 0.3609, 0.7517], ["Se", "9b", 0.0091, 0.6427, 0.5801]], "relaxed_in": "r²SCAN+rVV10", "starting_structure": "a calculated one from the Open Quantum Materials Database"}, "ground_state": {"method": "r²SCAN+rVV10", "program": "dft", "energy_above_hull_meV_per_atom": 0, "magnetic_order": "none"}, "run_times": {"this_property": ["r²SCAN+rVV10 single point with electric field gradients (9 atoms, 196 k-points): 31 s on 4 vCPUs (AMD EPYC)."]}}